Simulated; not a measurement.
{"material": "amorphous Al₂O₃", "defect": "B in place of Al", "method": "These results are calculated by density functional theory, in the hybrid HSE06 unless a key names another functional. The film is modelled by 6 periodic cells, with no surface, which were chosen from 8 for a low energy and a wide gap. First the learned potential PET-MAD-S 1.6 quenched them from the melt at about 60 K/ps, with springs to keep hot anions from pairing. r²SCAN then aged each by keeping whichever of over 100 local disturbances lowered it, and r²SCAN+rVV10 relaxed it to zero stress. Plain r²SCAN then relaxed its atoms once more. Each site is a random Al atom of a cell. The film only relaxes about the defect, and isn't melted or annealed with it, so an impurity that was there during growth may be bonded otherwise. Our plane-wave PAW DFT code relaxed each charge at fixed volume and spin, first in r²SCAN (500 eV) from distorted starts and from the neighbouring charges' structures, and then in HSE06 (450 eV) from the best of those, at the k-point (¼, ¼, ¼), with Γ too for the band edges. Spin–orbit coupling and zero-point motion are left out. Charged cells have Kumagai and Oba's correction, and vertical levels that of Gake et al., both in our own code, with the film's dielectric constants from perturbation theory in r²SCAN, at Γ in one to three of its cells.", "known_error": "In our tests, mostly on vacancies, H and main-group guests in oxides and nitrides, a site's thermodynamic level in HSE06 moved by 0.05 eV in VASP at the same structures (root mean square), by 0.2 in a cell four times as large, and by 0.2 with 60% more starts, which moved a mean of six sites by 0.1. Most hardly moved, and a few by 1 eV or more. Those starts moved HSE06's vertical levels by 0.4 eV, and formation energies in both HSE06 and r²SCAN by 0.2, apart from two sites in Si₃N₄. Where we compared them, HSE06's gaps of such cells lay from about 1.5 eV under measured ones (SiO₂ and AlN) to about 1 over (Nb₂O₅), so whether a level near an edge is in a real film's gap isn't settled.", "check_against_measurements": "In HSE06, eleven vertical levels in amorphous oxides were 0.9 eV from measured absorption, photoemission and detrapping energies (root mean square), which misses our bar of 0.6, though an absorption also has the attraction that these leave out. The error in a change was 1.2 eV, against 2.1 for predicting none. HSE06's thermodynamic levels in two silicate glasses failed against redox potentials in melts: under 80% of pairs were in order, and changes were worse than predicting none. A melt compensates each charge and these cells don't, and the errors follow the defect's charge, by about 1 eV for each unit.", "definitions": "A level is the Fermi level at which two relaxed charges are equal in energy, whatever barrier lies between them. A vertical level keeps the atoms of its first charge, and has no attraction between electron and hole. Each method's edges are its own highest filled and lowest empty levels of the same cell with nothing added. They can be tail states, and they and the film's own traps can lie on the miscoordinated atoms that a fast quench leaves. U is the level at which a charge gains an electron less that at which it loses one. It is given only at sites where every carrier is on or beside the defect, and the spin on the B changes in both steps with no bond between anions made or broken, so its mean needn't be the difference of the mean levels. A carrier counts as spread if under about half of it lies in a sphere of 15 atoms' volume. So small a cell can't hold a shallow, hydrogen-like state. A state with no unpaired electron is spin-restricted. Each method has its own state of each charge, which is the lowest that it found, except that one with a spread carrier has to be 0.7 eV lower to count, and one with a carrier trapped elsewhere 0.5 eV. Charges that weren't tried can be lower, as the film itself can trap further carriers. A bond is any contact within 0.45 Å of the covalent radii's sum that no third atom bridges at over 80°. Formation energies have the Fermi level at the method's own valence edge, and exchange atoms with α-rhombohedral B and fcc Al. They leave out what the glass itself gained, where undoing the defect shows a gain. If the B held all the change, its formal valence would be the charge plus 3. An atom's spin or share is that in its Voronoi cell.", "charges_tried": ["+1", "0", "−1"], "site": "2 of 6", "place_angstrom": [8.29, 5.3, 4.63], "bonds_of_the_Al_that_was_there_in_r2scan": "O at 1.73, O at 1.75, O at 1.79, O at 1.79 Å", "the_host_cells_atoms_by_number_of_bonds_in_r2scan": {"Al": {"4": 15, "5": 23, "6": 6}, "O": {"3": 53, "4": 13}}, "structure_before_relaxing_made_from_the_r2scan_host": {"lattice_angstrom": [[10.613, 0.201, -0.081], [0.205, 10.437, 0.081], [-0.082, 0.079, 10.507]], "positions_angstrom": {"Al1": [0.09, 1.56, 0.84], "Al2": [10.36, 4.73, 2.03], "Al3": [6.08, 9.12, 5.41], "Al4": [9.08, 7.19, 0.72], "Al5": [10.92, 10.19, 6.19], "Al6": [1.1, 4.56, 4.69], "Al7": [6.62, 8.23, 0.24], "Al8": [9.06, 8.56, 5.36], "Al9": [1.17, 6.33, 0.69], "Al10": [4.14, 3.89, 6.07], "Al11": [7.08, 5.2, 1.77], "Al12": [8.58, 2.74, 2.85], "Al13": [2.58, 0.48, 10.49], "Al14": [9.51, 4.34, 10.03], "Al15": [2.22, 7.5, 3.26], "Al16": [2.23, 0.08, 2.8], "Al17": [2.49, 2.92, 2.47], "Al18": [5.13, 1.25, 6.06], "Al19": [7.21, 7.86, 8.08], "Al20": [0.53, 5.56, 7.91], "Al21": [8.42, 10.6, 7.16], "Al22": [1.73, 3.21, 9.79], "Al23": [7.7, 0.56, 4.2], "Al24": [4.94, 3.39, 0.65], "Al25": [4.23, 6.46, 1.15], "Al26": [4.42, 6.78, 4.52], "Al27": [8.57, 10.39, 1.24], "Al28": [3.4, 0.84, 7.99], "Al29": [3.11, 9.39, 5.75], "Al30": [7.22, 7.48, 3.51], "Al31": [3.38, 5.25, 9.05], "Al32": [4.31, 8.61, 8.99], "Al33": [5.32, 0.55, 1.58], "Al34": [9.28, 2.84, 5.79], "Al35": [1.35, 7.0, 5.89], "Al36": [0.6, 8.96, 0.97], "Al37": [8.89, 1.88, 8.99], "Al38": [0.77, 8.59, 8.83], "Al39": [8.07, 4.79, 7.88], "Al40": [5.87, 0.5, 9.29], "Al41": [1.98, 2.05, 5.36], "Al42": [5.67, 2.74, 3.42], "Al43": [5.21, 6.2, 7.2], "O44": [8.32, 8.74, 7.01], "O45": [2.55, 9.13, 3.89], "O46": [5.61, 7.96, 4.1], "O47": [4.9, 7.86, 0.37], "O48": [7.68, 9.16, 4.2], "O49": [2.32, 1.61, 3.64], "O50": [1.3, 4.11, 2.92], "O51": [4.42, 4.56, 7.69], "O52": [2.65, 3.84, 5.13], "O53": [8.09, 3.51, 9.12], "O54": [4.93, 5.49, 5.53], "O55": [3.56, 0.18, 1.6], "O56": [6.92, 5.65, 3.52], "O57": [7.93, 7.68, 9.81], "O58": [6.89, 6.04, 7.9], "O59": [4.64, 10.19, 5.4], "O60": [0.76, 0.08, 1.77], "O61": [8.58, 7.0, 4.72], "O62": [9.1, 1.82, 7.19], "O63": [3.36, 1.94, 6.51], "O64": [9.35, 4.43, 3.54], "O65": [6.83, 9.94, 0.89], "O66": [7.57, 0.63, 8.7], "O67": [8.4, 4.39, 6.17], "O68": [5.33, 2.82, 5.15], "O69": [6.1, 9.01, 8.99], "O70": [10.71, 7.76, 10.08], "O71": [4.14, 6.87, 8.51], "O72": [3.13, 7.54, 5.64], "O73": [3.75, 6.57, 2.88], "O74": [10.49, 2.8, 9.6], "O75": [10.85, 8.54, 5.49], "O76": [1.85, 2.16, 0.93], "O77": [9.48, 8.92, 1.32], "O78": [8.15, 2.31, 4.53], "O79": [1.4, 6.33, 4.22], "O80": [1.78, 4.55, 8.55], "O81": [2.77, 6.14, 10.64], "O82": [0.5, 5.4, 6.19], "O83": [0.35, 2.83, 5.37], "O84": [1.73, 7.82, 1.67], "O85": [5.88, 7.9, 6.69], "O86": [1.59, 0.27, 5.76], "O87": [7.36, 7.29, 1.71], "O88": [10.36, 6.49, 1.81], "O89": [0.6, 4.6, 0.35], "O90": [8.48, 0.91, 2.59], "O91": [5.16, 1.19, 7.84], "O92": [9.6, 5.42, 8.55], "O93": [9.32, 0.88, 0.03], "O94": [9.36, 10.47, 5.44], "O95": [4.26, 3.12, 2.33], "O96": [1.21, 7.22, 7.77], "O97": [6.96, 3.41, 2.33], "O98": [9.81, 3.02, 1.61], "O99": [6.74, 0.37, 5.86], "O100": [2.28, 1.61, 9.1], "O101": [5.49, 5.13, 0.93], "O102": [5.94, 1.0, 3.18], "O103": [5.6, 1.76, 0.26], "O104": [8.56, 5.19, 0.74], "O105": [3.3, 9.5, 7.62], "O106": [3.5, 3.78, 10.14], "O107": [4.25, 10.33, 9.73], "O108": [1.6, 9.6, 10.1], "O109": [10.49, 9.99, 7.86], "B110": [8.29, 5.3, 4.63]}}, "gap_in_hse06_ev": 5.55, "gap_in_r2scan_ev": 4.45, "levels": [{"charges": "+1/0", "above_valence_edge_in_hse06_ev": 0.94, "below_conduction_edge_in_hse06_ev": 4.61, "above_valence_edge_in_r2scan_ev": 0.22, "notes_on_hse06": ["Here a carrier lies mainly on the film's atoms beyond the defect's first neighbours at charge +1, in a trap that the film has anyway or that the defect made."]}, {"charges": "0/−1", "above_valence_edge_in_hse06_ev": 5.82, "below_conduction_edge_in_hse06_ev": -0.27, "above_valence_edge_in_r2scan_ev": 4.89, "notes_on_hse06": ["Here it lies above the conduction edge, so charge −1 is at best metastable."]}], "vertical_levels": [{"from_charge": "−1", "to_charge": "0", "above_valence_edge_in_hse06_ev": 2.89, "below_conduction_edge_in_hse06_ev": 2.66}], "states_in_hse06": [{"charge": "+1", "unpaired_electrons": 1, "carriers": "some trapped elsewhere in the film", "lowest_of_the_charges_tried_at_fermi_levels": "below 0.94 eV", "formation_energy_in_r2scan_ev": 1.69, "correction_included_in_hse06_ev": 0.15, "bonds_of_the_added_B": "O at 1.36, O at 1.40, O at 1.44 Å", "atoms_with_most_spin": [{"atom": "O72", "spin": 0.79, "from_the_added_atom_angstrom": 5.4, "bonds": "Al at 1.81, Al at 1.82 Å"}, {"atom": "O79", "spin": 0.1, "from_the_added_atom_angstrom": 3.7, "bonds": "Al at 1.72, Al at 1.78, Al at 1.94 Å"}], "unpaired_electrons_tried_in_either_method": [1], "starts": {"HSE06": 3, "r²SCAN": 12}, "largest_force_ev_per_angstrom": 0.033, "relaxed_positions_of_atoms_that_moved_over_0.15_angstrom": {"Al4": [9.16, 7.33, 0.69], "Al11": [7.07, 5.04, 1.7], "Al12": [8.47, 2.5, 2.8], "Al15": [2.51, 7.44, 3.25], "Al25": [4.29, 6.37, 0.96], "Al26": [5.12, 6.26, 3.95], "O45": [2.72, 9.07, 3.94], "O48": [7.78, 9.03, 4.26], "O56": [6.65, 5.72, 3.28], "O61": [8.54, 6.77, 4.85], "O64": [9.64, 4.86, 3.92], "O67": [8.61, 4.58, 6.04], "O72": [2.98, 7.7, 6.03], "O73": [3.9, 6.43, 2.7], "O77": [9.56, 9.02, 1.22], "O79": [1.74, 6.39, 4.37], "O87": [7.54, 7.41, 1.68], "O90": [8.43, 0.75, 2.64], "O93": [9.21, 1.1, 0.15], "O98": [9.91, 2.99, 1.99], "O101": [5.55, 5.04, 0.76], "O104": [8.63, 5.0, 0.89], "B110": [8.95, 5.44, 4.94]}}, {"charge": "0", "unpaired_electrons": 0, "lowest_of_the_charges_tried_at_fermi_levels": "above 0.94 eV", "formation_energy_in_r2scan_ev": 1.91, "bonds_of_the_added_B": "O at 1.35, O at 1.39, O at 1.44 Å", "unpaired_electrons_tried_in_either_method": [0], "starts": {"HSE06": 1, "r²SCAN": 9}, "largest_force_ev_per_angstrom": 0.022, "relaxed_positions_of_atoms_that_moved_over_0.15_angstrom": {"Al4": [9.15, 7.38, 0.68], "Al8": [9.07, 8.39, 5.46], "Al11": [7.03, 5.0, 1.72], "Al12": [8.46, 2.53, 2.85], "Al15": [2.46, 7.46, 3.36], "Al23": [7.84, 0.44, 4.32], "Al26": [5.11, 6.33, 3.98], "Al30": [7.36, 7.45, 3.43], "Al42": [5.56, 2.63, 3.39], "Al43": [5.08, 6.29, 7.07], "O48": [7.88, 9.02, 4.25], "O51": [4.29, 4.65, 7.58], "O56": [6.63, 5.78, 3.25], "O61": [8.53, 6.74, 4.85], "O64": [9.45, 4.77, 3.85], "O67": [8.59, 4.57, 6.05], "O72": [3.06, 7.61, 5.8], "O73": [3.87, 6.48, 2.75], "O77": [9.56, 9.07, 1.19], "O87": [7.54, 7.49, 1.66], "O90": [8.39, 0.77, 2.65], "O93": [9.18, 1.13, 0.14], "O98": [9.87, 2.98, 1.97], "O101": [5.51, 5.05, 0.78], "O102": [5.82, 0.93, 3.11], "O104": [8.57, 4.96, 0.88], "B110": [8.87, 5.39, 4.9]}}, {"charge": "−1", "unpaired_electrons": 1, "carriers": "on or beside the defect", "formation_energy_in_r2scan_ev": 6.8, "correction_included_in_hse06_ev": 0.3, "bonds_of_the_added_B": "O at 1.44, O at 1.46, O at 1.55 Å", "atoms_with_most_spin": [{"atom": "B110", "spin": 0.5}, {"atom": "Al6", "spin": 0.15, "from_the_added_atom_angstrom": 2.6, "bonds": "O at 1.79, O at 1.83, O at 1.83, O at 1.84, O at 2.06 Å"}], "unpaired_electrons_tried_in_either_method": [1], "starts": {"HSE06": 1, "r²SCAN": 15}, "largest_force_ev_per_angstrom": 0.049, "relaxed_positions_of_atoms_that_moved_over_0.15_angstrom": {"Al2": [10.15, 4.76, 2.03], "Al4": [9.12, 7.37, 0.69], "Al8": [9.1, 8.33, 5.4], "Al11": [7.04, 5.0, 1.75], "Al12": [8.45, 2.73, 2.94], "Al15": [2.44, 7.49, 3.35], "Al17": [2.37, 3.02, 2.57], "Al21": [8.55, 10.52, 7.19], "Al23": [7.88, 0.45, 4.3], "Al26": [5.06, 6.36, 3.99], "Al30": [7.36, 7.42, 3.43], "Al35": [1.51, 7.0, 5.96], "Al39": [8.12, 4.88, 7.67], "Al42": [5.51, 2.61, 3.38], "Al43": [5.08, 6.28, 7.06], "O48": [7.88, 9.01, 4.23], "O50": [1.14, 4.21, 2.93], "O51": [4.27, 4.64, 7.57], "O52": [2.66, 3.78, 4.95], "O53": [8.1, 3.6, 8.92], "O56": [6.52, 5.79, 3.22], "O58": [6.83, 6.01, 7.76], "O61": [8.62, 6.7, 4.67], "O64": [8.92, 4.58, 3.47], "O67": [8.67, 4.54, 5.97], "O72": [3.12, 7.64, 5.84], "O73": [3.84, 6.52, 2.74], "O77": [9.52, 9.06, 1.25], "O79": [1.53, 6.37, 4.27], "O82": [0.83, 5.4, 6.32], "O87": [7.52, 7.47, 1.65], "O93": [9.22, 1.05, 0.07], "O97": [6.84, 3.3, 2.38], "O98": [9.81, 2.96, 1.87], "O101": [5.51, 5.06, 0.79], "O102": [5.75, 0.91, 3.1], "O104": [8.52, 4.98, 0.77], "B110": [9.09, 5.32, 4.69]}}]}